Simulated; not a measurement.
{"formula": "Li4InAsO6", "space_group": "C2", "property": "point defect", "of": {"defect": "Tm on In's site"}, "method": {"name": "HSE06 supercell at one k-point, with the atoms held where r²SCAN left them after a search in PBEsol, and corrected for its size, with the 4f electrons of Tm held in the core, as many as Tm³⁺ has", "program": "VASP 6.6.1, with our DFT code for the band gap and the permittivities, and pydefect 0.10.1 for the correction", "known_error": "This sort of defect wasn't checked systematically, but donors' levels deeper than 0.1 eV were 0.3 eV from measured ones on average, and anion vacancies' 0.5 eV; any level at which the 4f shell of Tm gains or loses an electron is missing, and so is any charge that needs one."}, "notes": ["Charges from +2 to −2 were calculated, in a supercell of 96 atoms whose images lie 10.2 Å apart. There, at one mean-value k-point, away from Γ, VASP relaxed 16 defect structures with PBEsol, and then, with r²SCAN, the best at each charge that the defect held. A relaxation stops, often at its first step in the second functional, once it is predicted to gain under 4 meV more in the first or 8 meV in the second, and that gain is counted. One that runs out of steps may have up to 50 meV left. The size correction (after Kumagai and Oba) uses a static permittivity of 12.1 to 18.3 by axis.", "An electron that might trap itself beside it wasn't sought.", "The remaining notes are on the crystal's structure and ground state.", "The gap in r²SCAN is typically 20 to 30% too narrow, by our tests."], "caution": "Some of these results are doubtful; see the notes after them.", "values": {"stable_charges": null, "transition_levels": null}, "structure": {"cell": {"a": 5.172, "b": 9.079, "c": 5.083, "beta": 109.05}, "sites": [["Li", "2a", 0, 0, 0], ["Li", "2a", 0, 0.2927, 0], ["Li", "2a", 0, 0.6666, 0], ["Li", "2b", 0, 0.819, 0.5], ["In", "2b", 0, 0.4836, 0.5], ["As", "2b", 0, 0.152, 0.5], ["O", "4c", 0.218, 0.0094, 0.729], ["O", "4c", 0.2222, 0.1524, 0.2791], ["O", "4c", 0.2166, 0.2977, 0.7289]], "relaxed_in": "r²SCAN", "starting_structure": "a calculated one from the Open Quantum Materials Database"}, "ground_state": {"method": "r²SCAN", "program": "our DFT code", "energy_above_hull_meV_per_atom": 89, "magnetic_order": "none"}, "notes_on_the_results": {"notes": ["VASP then ran HSE06 on four of the defect's structures and on the perfect cell, with the atoms held. Those are the states that were stable in r²SCAN or might become so, and the hybrid hasn't tested any other charge. The valence-band top is the perfect cell's highest level, moved by r²SCAN's step from its k-point to the true top, and the gap of 4.9 eV is HSE06's by our DFT code.", "Its levels in HSE06 aren't settled, since the study in r²SCAN, with self-interaction taken out, traps a hole on it, and the hybrid binds it less than that study does, and by under 0.6 eV if at all, on a structure from that study.", "Counting from the valence-band top, the study from r²SCAN's energies, in the same gap, has (+1/0) at 0.68 eV; (0/−2) at 4.47 eV. That study's energy at a charge of +1 isn't plain r²SCAN's, whose self-interaction tends to spread a carrier. The trapped hole's energy is taken from its orbital, as calculated in the same structure without that carrier. Not all of that study's levels are settled.", "These further numbers aren't settled. By HSE06's own states, at +1, 0, −1 and −2, (+1/0) lies 0.06 eV above the valence-band top, and (0/−2) lies 0.31 eV below the conduction-band bottom."]}, "run_times": {"this_property": ["Our DFT code, r²SCAN single point (12 atoms, 100 k-points): 17 s on 4 vCPUs (Intel Xeon).", "Our DFT code, HSE06 single point with band energies (12 atoms, 48 k-points, bands at 1 k-point): 2.2 min on 16 vCPUs (Intel Xeon).", "Our DFT code, r²SCAN single point with band energies (12 atoms, 192 k-points, bands at 4 k-points): 28 s on 4 vCPUs (Intel Xeon).", "Our DFT code, r²SCAN DFPT Γ-point phonons, permittivity and Born charges with their ground state (12 atoms, 100 k-points, further k-points of its own for the field's response): 37 s on 16 vCPUs (Intel Xeon).", "pydefect, finite-size charge corrections, 23 runs: 1 to 3 s each on 4 vCPUs (AMD EPYC), summing to 47 s.", "Its runs, timed or not, include those on the perfect crystal, and the semilocal search for the defect's structures."]}}